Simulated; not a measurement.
{"formula": "CeCo3B2", "space_group": "P6/mmm", "property": "the elastic constants, and the bulk, shear and Young's moduli, in a hybrid", "method": {"name": "small strains in a hybrid, starting from the crystal as relaxed in B3LYP", "program": "dft", "run_in": "B3LYP", "in_general": "The crystal is strained slightly along each independent direction, in the hybrid that relaxed it and its own magnetic order. Each cell's atoms are relaxed on a coarse k-mesh, and r²SCAN's change of stress on a fine one corrects for that, except in a magnetic or correlated insulator, or where a strain nearly closes r²SCAN's gap. The moduli are Hill's means at 0 K. The DFT code relaxes the crystal and each strained cell's atoms, and gives the stresses. Our own scripts combine them and fit the constants."}, "caution": "Some of these results are doubtful; see the notes after them.", "values": {"bulk_modulus_in_GPa": 100, "shear_modulus_in_GPa": 99, "Young's_modulus_in_GPa": 223}, "structure": {"cell": {"a": 5.25, "c": 2.937}, "sites": [["Ce", "1a", 0, 0, 0], ["Co", "3g", 0.5, 0, 0.5], ["B", "2c", "1/3", "2/3", 0]], "relaxed_in": "B3LYP", "starting_structure": "a measured one from the Crystallography Open Database"}, "notes_on_the_results": {"notes": ["The DFT code strained the relaxed crystal in B3LYP. Its largest moment is 1.17 μB. Its stresses are corrected for a coarse k-mesh by runs of r²SCAN. r²SCAN has next to no gap there, so that correction is rough. With unscreened exchange a metal's shear constants may be further off. HSE06 is poor for d metals. In a magnetic alloy or element, B3LYP has several states of the d orbitals, and one of lower symmetry may lie below this one. In our tests in HSE06 one did in four of eight such metals, by 0.04 to 0.21 eV per atom.", "Elastic constants in GPa (atoms relaxed under strains of about 2%, x along a and y in the plane of a and b, averaged over magnetic domains): C₁₁ = 222, C₁₂ = 46.2, C₁₃ = 35.7, C₃₃ = 221, C₄₄ = 114.", "A polycrystal, by Hill's mean: bulk modulus 100 GPa, shear modulus 99.0 GPa, Young's modulus 223 GPa, Poisson's ratio 0.13.", "With 324 k-points on the coarse mesh in place of 225, the bulk and shear moduli are 94.0 and 92.6 GPa, and single strains' stiffnesses move by up to 23%.", "Held at the hybrid's lattice and not its own, and with its atoms relaxed, r²SCAN gives a bulk modulus of 147 GPa and a shear modulus of 104 GPa."], "on_the_method": {"caveats": ["The DFT code strained the relaxed crystal in B3LYP. Its largest moment is 1.17 μB. Its stresses are corrected for a coarse k-mesh by runs of r²SCAN.", "With 324 k-points on the coarse mesh in place of 225, the bulk and shear moduli are 94.0 and 92.6 GPa, and single strains' stiffnesses move by up to 23%.", "r²SCAN has next to no gap there, so that correction is rough. With unscreened exchange a metal's shear constants may be further off. HSE06 is poor for d metals. In a magnetic alloy or element, B3LYP has several states of the d orbitals, and one of lower symmetry may lie below this one. In our tests in HSE06 one did in four of eight such metals, by 0.04 to 0.21 eV per atom."]}}, "run_times": {"this_calculation": ["r²SCAN relaxation in a fixed cell for the elastic constants, 12 runs (6 atoms, 3,887 k-points, spin-polarised): from 91 s (3 steps) to 8.3 min (4 steps) on 16 vCPUs, summing to 60 min.", "B3LYP relaxation in a fixed cell for the elastic constants, 7 runs (6 atoms, 225 k-points, spin-polarised): from 5.5 min (1 step) to 22 min (3 steps) on 16 vCPUs, summing to 71 min.", "r²SCAN single point for the elastic constants, 26 runs (6 atoms, spin-polarised): from 15 s (225 k-points) to 68 s (324 k-points) on 4 vCPUs (AMD EPYC), summing to 16 min.", "r²SCAN single point for the elastic constants, 14 runs (6 atoms, 3,887 k-points, spin-polarised): 35 s to 3.6 min each on 16 vCPUs, summing to 21 min.", "B3LYP single point for the elastic constants, 6 runs (6 atoms, 324 k-points, spin-polarised): 5.8 to 21 min each on 16 vCPUs, summing to 74 min.", "Together these used 61 vCPU-hours."]}}